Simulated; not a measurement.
{"formula": "Ca3Ta2O8", "space_group": "I4_1/a", "property": "spin–orbit splittings at the band edges", "method": {"name": "r²SCAN with spin–orbit coupling", "program": "dft", "known_error": "In our tests on 11 semiconductors with no atom heavier than tellurium, r²SCAN's split-off energies were typically 5% under the measured ones (in Carrier and Wei, arXiv:cond-mat/0403409), while its gaps are usually too narrow, and its spin splittings have had only one test against measurement (Sakano et al., arXiv:1205.3005)."}, "notes": ["The bands, and so the gap, were made self-consistent with spin–orbit coupling, with no atom moved.", "The crystal has an inversion, which with time reversal keeps every level twofold, so no band's spins are split.", "Coordinates of k are in the reciprocal axes of the conventional cell.", "The remaining notes are on the crystal's structure and ground state.", "In a wide-gap oxide of Ti, V, Nb, Ta, Mo or W, the gap in r²SCAN is typically 0 to 15% below the measured edge of absorption, by our tests."], "caution": "The crystal's structure or ground state is in some doubt; see the notes after the results.", "structure": {"origin_choice": 2, "cell": {"a": 11.668, "c": 10.036}, "sites": [["Ca", "4a", 0, 0.25, 0.125], ["Ca", "4b", 0, 0.25, 0.625], ["Ca", "16f", 0.128, 0.0488, 0.4001], ["Ta", "16f", 0.0806, 0.0565, 0.8742], ["O", "16f", 0.0397, 0.4019, 0.0099], ["O", "16f", 0.0393, 0.4375, 0.7452], ["O", "16f", 0.0546, 0.3869, 0.4437], ["O", "16f", 0.187, 0.4616, 0.2295]], "relaxed_in": "r²SCAN", "starting_structure": "a calculated one from the Materials Project"}, "values": {"r²SCAN_gap_without_the_coupling_eV": 4.75, "r²SCAN_gap_with_the_coupling_eV": 4.71, "valence_top_at": "Γ", "conduction_bottom_at": "near k = (1, 0, 0.08)", "valence_spin_splitting_meV": 0, "valence_spin_splitting_coefficient_α_eV_Å": 0, "conduction_spin_splitting_meV": 0, "conduction_spin_splitting_coefficient_α_eV_Å": 0}, "ground_state": {"method": "r²SCAN", "program": "dft", "energy_above_hull_meV_per_atom": 25, "magnetic_order": "none"}, "notes_on_the_results": {"notes": ["Without the coupling, neither edge is a threefold level that lies clear of the other bands, so no split-off energy is given.", "The remaining notes are on the crystal's structure and ground state.", "Learned potentials relaxed some other structures of this formula and put them higher, and DFT didn't calculate them, so one may still be lower."]}, "run_times": {"this_property": ["r²SCAN+SOC single point with band energies (52 atoms, 3×3×3 k-mesh, with a search for the band edges over many further k-points): 58 s on 16 vCPUs (AMD EPYC)."]}}